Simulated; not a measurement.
{"formula": "C8H6N2O2", "space_group": "P-1", "property": "spin–orbit splittings at the band edges", "method": {"name": "r²SCAN with spin–orbit coupling", "program": "dft", "known_error": "In our tests on 11 semiconductors with no atom heavier than tellurium, r²SCAN's split-off energies were typically 5% under the measured ones (in Carrier and Wei, arXiv:cond-mat/0403409), while its gaps are usually too narrow, and its spin splittings have had only one test against measurement (Sakano et al., arXiv:1205.3005)."}, "notes": ["The bands, and so the gap, were made self-consistent with spin–orbit coupling, with no atom moved.", "The crystal has an inversion, which with time reversal keeps every level twofold, so no band's spins are split.", "Coordinates of k are in the reciprocal axes of the conventional cell.", "The remaining notes are on the crystal's structure and ground state.", "In a crystal of molecules, the gap in r²SCAN+rVV10 was typically 35 to 45% narrower than by G₀W₀ in our tests."], "values": {"r²SCAN_gap_without_the_coupling_eV": 2.19, "r²SCAN_gap_with_the_coupling_eV": 2.19, "valence_top_at": "near k = (0.01, −0.08, 0.26)", "conduction_bottom_at": "zone-boundary point k = (0, 0, 0.5)", "valence_spin_splitting_meV": 0, "valence_spin_splitting_coefficient_α_eV_Å": 0, "conduction_spin_splitting_meV": 0, "conduction_spin_splitting_coefficient_α_eV_Å": 0}, "structure": {"cell": {"a": 3.684, "b": 9.792, "c": 10.125, "alpha": 103.92, "beta": 96.42, "gamma": 98.84}, "sites": [["C", "2i", 0.1066, 0.3015, 0.1667], ["C", "2i", 0.2141, 0.1719, 0.127], ["C", "2i", 0.1981, 0.2757, 0.9521], ["C", "2i", 0.2232, 0.3303, 0.8365], ["C", "2i", 0.2708, 0.1546, 0.9891], ["C", "2i", 0.303, 0.2661, 0.7104], ["C", "2i", 0.3541, 0.3561, 0.6114], ["C", "2i", 0.3523, 0.1227, 0.6757], ["H", "2i", 0.0283, 0.3599, 0.2604], ["H", "2i", 0.182, 0.4398, 0.8497], ["H", "2i", 0.2496, 0.0999, 0.191], ["H", "2i", 0.3598, 0.066, 0.9235], ["H", "2i", 0.4923, 0.8042, 0.5343], ["H", "2i", 0.4607, 0.6337, 0.5655], ["O", "2i", 0.098, 0.3661, 0.0638], ["O", "2i", 0.3041, 0.4813, 0.6436], ["N", "2i", 0.3917, 0.0045, 0.6468], ["N", "2i", 0.4596, 0.2974, 0.4919]], "relaxed_in": "r²SCAN+rVV10", "starting_structure": "a measured one from the Crystallography Open Database"}, "ground_state": {"method": "r²SCAN+rVV10", "program": "dft", "energy_above_hull_meV_per_atom": 299, "magnetic_order": "none"}, "notes_on_the_results": {"notes": ["Without the coupling, neither edge is a threefold level that lies clear of the other bands, so no split-off energy is given.", "The remaining notes are on the crystal's structure and ground state.", "Its volume ends 9% smaller than in the measured structure from which it began. The calculation leaves out thermal and zero-point expansion."]}, "run_times": {"this_property": ["r²SCAN single point, 2 runs (36 atoms): 6 s (24 k-points) and 21 s (128 k-points) on 16 vCPUs (Intel Xeon).", "r²SCAN single point with band energies, 2 runs (36 atoms, 24 k-points): 8 s (bands at 16 k-points) and 17 s (bands at 84 k-points) on 16 vCPUs (Intel Xeon).", "r²SCAN+SOC single point with band energies (36 atoms, 24 k-points, with a search for the band edges over many further k-points): 13 s on 16 vCPUs (AMD EPYC).", "Together these used 17 vCPU-minutes."]}}